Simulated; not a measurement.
{"material": "amorphous SiO₂/largely crystalline HfO₂ with an oxide layer of 50% Dy and 50% Nb", "family": "dipole layers between amorphous silica and largely crystalline hafnia", "design": {"dopant": "Dy", "codopant": "Nb", "share": 50}, "added_cations_1e14_per_cm2": {"Dy": 3.63, "Nb": 3.63}, "method": "Learned potentials made this structure. NEP89 quenched the two films, and PET-MAD relaxed them, and then, with every mass set to 25 u, melted the middle of the stack at 5000 K, held it at 3200 K for 4.5 ps, cooled it to 1400 K in 9 ps and then to 100 K, and relaxed it. r²SCAN in our DFT code at 500 eV (PAW, Γ point, dipole correction) then relaxed it for up to 12 steps, towards 0.12 eV/Å. Atoms tagged 0 stayed where the potentials put them, and those tagged 2 moved as one body. The undoped stacks' and crystalline oxides' values were calculated beforehand in our DFT code, with the same PAW files. A threshold shift is the vacuum step of a blank, which is the same stack with a layer of HfO₂, less this stack's. The learned potential is poor for open 4f shells, so it melted Y in place of Dy, and only the DFT relaxation tells the two apart. There Dy is trivalent, with its 4f electrons held in the core, so their levels are left out of the gap.", "check_against_measurements": "This method missed its check: for six elements, differences between mean shifts were 0.32 V off, where 0.25 was allowed and predicting no change gives 0.44. That supports a large change's direction, and not its size. The other quantities are unchecked. Measured with Dy alone, in other stacks: about −0.25 V from a 1 nm cap, of which an unknown share reached the interface (Van Elshocht et al., Journal of Vacuum Science and Technology B 27, 209, 2009). No measured shift was compared for Nb.", "limits": "There is no silicon channel, gate metal or fixed charge, and the layer was put at the interface by hand. The potentials have no explicit long-range electrostatics. PET-MAD's energies favour large dipoles more than r²SCAN's do, so it probably exaggerates differences between layers. The slab's free faces can set its gap. The melt's height is fixed by an assumed volume for each oxide, which the added thickness mostly repeats.", "note": "This is one small glass. Its step scatters from glass to glass by 0.6 to 1.2 V, depending on the layer, so only the mean of many is a prediction. A state's shares are as our DFT code divides it among the atoms, and another division would give other shares.", "caution": "Some of these results are doubtful; see the notes after them.", "zero_of_the_shifts": "The blank only adds HfO₂ to HfO₂, which should shift nothing, yet its vacuum step lies 0.26 ± 0.05 V from that of the stack with no layer, for an unknown cause. So the zero of these shifts is unsure by about that much, and those from the blank were mostly more negative than the measured ones.", "threshold_shift_of_all_cells_V": {"mean": -0.308, "standard_error": 0.074, "cells": 126, "mean_from_the_stack_with_no_layer": -0.041}, "r2SCAN": {"vacuum_step_hafnia_less_silica_eV": -1.073, "slab_gap_eV": 3.239, "highest_filled_state_shares": {"O": 0.94, "Si": 0.0, "Hf": 0.05, "Dy": 0.01, "Nb": 0.0}, "lowest_empty_state_shares": {"O": 0.31, "Si": 0.01, "Hf": 0.05, "Dy": 0.01, "Nb": 0.62}, "threshold_shift_V": -0.855, "largest_force_left_eV_per_angstrom": 0.157, "dopants": {"Dy": {"effective_coordination_number": 5.63, "oxygen_bond_angstrom": 2.299, "share_of_its_oxygens_on_Si": 0.14, "share_of_its_oxygens_on_Hf": 0.77}, "Nb": {"effective_coordination_number": 4.9, "oxygen_bond_angstrom": 1.944, "share_of_its_oxygens_on_Si": 0.29, "share_of_its_oxygens_on_Hf": 0.67}}, "Si_O_Si_bridges": 43, "oxygens_on_one_Si": 10, "O_O_bonds": 0}, "structure_from_the_learned_potentials": {"cell_angstrom": [10.5, 10.5, 29.0], "elements": "O O O O Si O O Si Si Si O O Si O O O O Si Si O O O O O Si Si O Si O O O O O Si Si Si O Si Si Si Si O O O O O O Si O O O O O O O O O O Si Si Si O O Si O O Si O O O Si O O O O O Hf O O Hf O O O O Hf O O O O O O O Hf O Hf O Hf O O Hf O O Hf Hf Hf Hf O Hf Hf O O Hf O O Hf O O O O O O Hf Hf O Hf O O O O O Hf Hf Hf O O Hf O Hf O O Hf O O O O O O Dy Dy Dy O O Dy O O O O Nb O O O Nb O O O Nb O Nb", "tags": "101101000001100010010001011001010111111110001101100101011110111010010001211112222122122111112211122211121112211212122121211121121212222212211222111111111111111111111111", "positions_angstrom": [[1.766, 5.843, 10.466], [8.428, 9.501, 7.344], [1.108, 2.543, 9.625], [2.856, 3.581, 11.144], [6.46, 1.243, 5.867], [8.877, 7.629, 12.054], [7.334, 5.438, 5.584], [0.918, 10.482, 6.381], [5.293, 10.36, 8.112], [8.407, 6.592, 6.042], [3.147, 2.494, 5.95], [7.158, 5.965, 11.039], [8.548, 7.7, 13.652], [2.041, 4.934, 5.92], [6.105, 4.55, 7.834], [6.341, 0.931, 7.46], [5.199, 10.2, 9.762], [0.314, 2.493, 8.194], [7.405, 8.448, 8.039], [1.959, 1.29, 11.97], [0.814, 1.424, 7.104], [8.409, 8.034, 5.212], [5.873, 8.886, 7.65], [4.475, 5.21, 10.033], [0.693, 5.272, 6.788], [5.116, 10.365, 11.433], [5.329, 1.472, 11.635], [3.574, 0.929, 5.995], [9.287, 2.164, 8.587], [5.351, 2.717, 9.443], [3.861, 0.274, 7.471], [3.683, 9.805, 11.871], [2.281, 0.068, 5.483], [0.658, 9.51, 9.184], [3.133, 5.162, 10.977], [7.054, 4.749, 12.092], [3.281, 3.706, 14.019], [0.614, 6.482, 9.531], [9.006, 1.138, 9.826], [8.355, 7.009, 10.629], [2.121, 10.193, 11.669], [7.872, 6.982, 7.535], [10.147, 10.115, 5.433], [5.003, 0.852, 5.197], [7.266, 6.79, 14.032], [0.549, 8.046, 9.78], [0.218, 3.897, 7.453], [6.325, 2.14, 10.573], [10.25, 5.996, 18.305], [9.927, 5.966, 6.017], [1.153, 6.205, 8.016], [5.645, 4.523, 12.826], [7.592, 0.254, 5.207], [1.843, 10.161, 10.054], [3.555, 4.084, 7.961], [7.398, 1.066, 10.002], [3.448, 5.809, 12.445], [7.244, 3.3, 11.257], [1.541, 2.642, 11.204], [6.264, 4.364, 6.202], [4.269, 4.937, 13.566], [9.765, 10.266, 9.481], [9.571, 6.09, 9.952], [4.898, 4.13, 8.874], [9.567, 1.6, 11.258], [6.743, 2.852, 5.752], [3.355, 4.049, 6.335], [0.59, 3.346, 12.401], [0.94, 9.397, 7.585], [4.732, 4.597, 5.647], [8.635, 9.6, 5.734], [7.714, 8.18, 9.657], [4.636, 9.664, 21.987], [1.639, 1.998, 15.497], [5.967, 8.786, 15.591], [3.377, 4.629, 20.162], [6.493, 2.891, 19.651], [7.404, 0.918, 23.747], [2.107, 9.662, 21.781], [0.864, 2.664, 23.37], [7.404, 7.92, 23.759], [1.06, 3.8, 19.397], [7.404, 4.413, 23.753], [4.961, 4.418, 23.796], [4.037, 9.599, 16.055], [4.961, 7.912, 23.798], [4.64, 2.666, 21.982], [4.311, 9.588, 17.935], [2.875, 1.682, 17.639], [4.8, 2.861, 18.663], [5.002, 6.462, 17.321], [6.213, 7.845, 19.372], [6.109, 2.665, 23.376], [9.883, 9.664, 21.99], [1.485, 5.839, 19.72], [6.263, 4.958, 19.545], [2.855, 2.502, 19.478], [4.962, 0.917, 23.798], [7.356, 6.173, 21.798], [6.108, 9.664, 23.379], [9.13, 0.862, 20.148], [8.793, 4.222, 20.14], [8.978, 2.688, 12.799], [0.859, 6.165, 23.372], [9.887, 2.627, 19.366], [0.21, 9.465, 19.962], [1.296, 6.804, 16.305], [3.521, 7.914, 22.267], [6.104, 6.165, 23.379], [9.796, 2.542, 14.58], [3.691, 0.802, 20.231], [8.768, 7.916, 22.28], [10.03, 2.038, 17.387], [7.354, 9.666, 21.794], [4.766, 6.34, 19.396], [4.638, 6.166, 21.979], [10.217, 4.418, 23.8], [2.975, 4.409, 16.533], [2.158, 7.918, 23.745], [8.967, 8.284, 20.095], [9.884, 6.168, 21.986], [6.355, 6.873, 15.793], [5.009, 9.63, 19.763], [10.292, 9.801, 18.026], [3.524, 4.416, 22.264], [1.984, 9.934, 15.992], [1.1, 1.137, 19.381], [2.111, 2.667, 21.781], [3.823, 7.943, 20.256], [2.158, 4.411, 23.738], [1.115, 0.81, 17.259], [3.526, 0.915, 22.264], [8.772, 4.417, 22.279], [10.218, 0.916, 23.799], [9.887, 2.668, 21.986], [0.863, 9.662, 23.371], [1.29, 9.302, 12.691], [8.775, 0.916, 22.276], [2.158, 0.912, 23.735], [2.838, 6.391, 18.396], [8.237, 2.537, 16.133], [2.108, 6.171, 21.785], [10.215, 7.913, 23.803], [7.36, 2.67, 21.792], [6.108, 9.822, 12.626], [9.794, 7.272, 14.653], [8.257, 9.258, 14.081], [1.29, 8.385, 14.625], [8.072, 10.474, 18.353], [4.421, 2.709, 16.311], [7.512, 1.575, 13.763], [1.069, 7.77, 19.945], [8.086, 6.371, 19.34], [9.004, 4.442, 16.416], [0.609, 4.826, 15.077], [7.866, 2.444, 18.31], [7.677, 0.517, 16.204], [3.145, 6.197, 16.491], [4.694, 5.715, 14.929], [3.372, 7.847, 15.272], [6.453, 3.274, 15.996], [6.799, 10.455, 14.398], [8.064, 6.847, 16.921], [6.358, 0.616, 19.536], [8.361, 4.56, 13.01], [1.281, 3.34, 14.367], [4.99, 0.654, 15.171], [9.887, 6.011, 16.446]]}, "structure_after_r2SCAN": {"cell_angstrom": [10.5, 10.5, 29.0], "elements": "O O O O Si O O Si Si Si O O Si O O O O Si Si O O O O O Si Si O Si O O O O O Si Si Si O Si Si Si Si O O O O O O Si O O O O O O O O O O Si Si Si O O Si O O Si O O O Si O O O O O Hf O O Hf O O O O Hf O O O O O O O Hf O Hf O Hf O O Hf O O Hf Hf Hf Hf O Hf Hf O O Hf O O Hf O O O O O O Hf Hf O Hf O O O O O Hf Hf Hf O O Hf O Hf O O Hf O O O O O O Dy Dy Dy O O Dy O O O O Nb O O O Nb O O O Nb O Nb", "tags": "101101000001100010010001011001010111111110001101100101011110111010010001211112222122122111112211122211121112211212122121211121121212222212211222111111111111111111111111", "positions_angstrom": [[1.796, 5.856, 10.455], [8.428, 9.501, 7.344], [1.187, 2.578, 9.554], [3.004, 3.65, 11.016], [6.46, 1.243, 5.867], [9.025, 7.725, 11.89], [7.334, 5.438, 5.584], [0.918, 10.482, 6.381], [5.293, 10.36, 8.112], [8.407, 6.592, 6.042], [3.147, 2.494, 5.95], [7.228, 6.032, 10.908], [8.704, 7.817, 13.472], [2.041, 4.934, 5.92], [6.105, 4.55, 7.834], [6.341, 0.931, 7.46], [5.226, 10.24, 9.754], [0.314, 2.493, 8.194], [7.405, 8.448, 8.039], [2.093, 1.406, 11.893], [0.814, 1.424, 7.104], [8.409, 8.034, 5.212], [5.873, 8.886, 7.65], [4.537, 5.318, 9.938], [0.693, 5.272, 6.788], [5.215, 10.401, 11.432], [5.426, 1.514, 11.64], [3.574, 0.929, 5.995], [9.287, 2.164, 8.587], [5.361, 2.73, 9.456], [3.861, 0.274, 7.471], [3.752, 9.887, 11.866], [2.281, 0.068, 5.483], [0.729, 9.541, 9.183], [3.213, 5.247, 10.891], [7.184, 4.801, 11.933], [3.474, 3.78, 13.839], [0.672, 6.532, 9.518], [9.042, 1.109, 9.81], [8.421, 7.074, 10.533], [2.215, 10.312, 11.563], [7.872, 6.982, 7.535], [10.147, 10.115, 5.433], [5.003, 0.852, 5.197], [7.42, 6.905, 13.822], [0.719, 8.087, 9.811], [0.218, 3.897, 7.453], [6.395, 2.16, 10.542], [10.477, 6.162, 18.017], [9.927, 5.966, 6.017], [1.153, 6.205, 8.016], [5.766, 4.563, 12.632], [7.592, 0.254, 5.207], [1.935, 10.282, 9.95], [3.555, 4.084, 7.961], [7.438, 1.045, 9.994], [3.557, 5.914, 12.338], [7.365, 3.345, 11.11], [1.681, 2.729, 11.084], [6.264, 4.364, 6.202], [4.433, 5.025, 13.396], [9.807, 10.241, 9.465], [9.619, 6.161, 9.85], [4.898, 4.13, 8.874], [9.673, 1.59, 11.199], [6.743, 2.852, 5.752], [3.355, 4.049, 6.335], [0.706, 3.485, 12.199], [0.94, 9.397, 7.585], [4.732, 4.597, 5.647], [8.635, 9.6, 5.734], [7.742, 8.256, 9.63], [4.947, 9.877, 21.605], [1.864, 2.074, 15.187], [6.141, 8.911, 15.434], [3.67, 4.84, 19.786], [6.653, 3.022, 19.285], [7.716, 1.131, 23.365], [2.418, 9.875, 21.399], [1.176, 2.878, 22.987], [7.716, 8.133, 23.377], [1.329, 3.964, 19.026], [7.716, 4.626, 23.371], [5.273, 4.631, 23.414], [4.173, 9.726, 15.721], [5.273, 8.125, 23.416], [4.952, 2.88, 21.6], [4.33, 9.738, 17.605], [3.09, 1.817, 17.298], [5.009, 3.067, 18.253], [5.229, 6.546, 17.064], [6.52, 8.199, 18.9], [6.421, 2.878, 22.994], [10.195, 9.877, 21.608], [1.69, 6.043, 19.379], [6.526, 5.135, 19.257], [3.082, 2.727, 19.086], [5.274, 1.13, 23.416], [7.667, 6.386, 21.416], [6.42, 9.877, 22.997], [9.359, 0.985, 19.77], [9.188, 4.501, 19.816], [9.122, 2.782, 12.654], [1.171, 6.378, 22.99], [10.111, 2.804, 19.039], [0.562, 9.733, 19.622], [1.502, 6.898, 16.041], [3.833, 8.128, 21.885], [6.416, 6.379, 22.997], [9.996, 2.654, 14.4], [3.971, 1.044, 19.856], [9.08, 8.129, 21.898], [10.316, 2.26, 17.086], [7.666, 9.879, 21.412], [5.037, 6.52, 19.084], [4.95, 6.38, 21.597], [10.528, 4.632, 23.418], [3.12, 4.54, 16.334], [2.469, 8.131, 23.363], [9.232, 8.488, 19.708], [10.196, 6.381, 21.604], [6.565, 7.014, 15.595], [5.164, 9.873, 19.358], [10.521, 9.956, 17.704], [3.836, 4.629, 21.882], [2.138, 10.047, 15.645], [1.363, 1.27, 19.073], [2.423, 2.88, 21.399], [4.132, 8.147, 19.894], [2.47, 4.625, 23.356], [1.318, 0.955, 16.931], [3.838, 1.128, 21.882], [9.084, 4.63, 21.897], [10.529, 1.129, 23.416], [10.199, 2.882, 21.604], [1.175, 9.875, 22.989], [1.294, 9.431, 12.496], [9.086, 1.129, 21.894], [2.469, 1.126, 23.353], [3.076, 6.632, 18.115], [8.423, 2.628, 15.972], [2.42, 6.384, 21.403], [10.527, 8.126, 23.421], [7.672, 2.884, 21.41], [6.245, 9.833, 12.551], [9.972, 7.347, 14.42], [8.463, 9.361, 13.936], [1.47, 8.449, 14.366], [8.239, 10.098, 18.28], [4.584, 2.844, 15.932], [7.716, 1.661, 13.624], [1.331, 7.989, 19.618], [8.368, 6.495, 19.024], [9.134, 4.602, 16.142], [0.782, 4.942, 14.851], [8.136, 2.816, 18.058], [7.869, 0.575, 16.076], [3.344, 6.315, 16.233], [4.894, 5.797, 14.739], [3.563, 7.943, 14.968], [6.648, 3.34, 15.739], [7.012, 10.562, 14.318], [8.286, 7.038, 16.676], [6.596, 0.793, 19.114], [8.498, 4.657, 12.836], [1.428, 3.442, 14.136], [5.172, 0.782, 14.916], [10.085, 6.123, 16.156]]}, "notes_on_the_results": {"known_limit": "Where our DFT code holds a lanthanide's 4f shell in the core, it uses pslibrary's PAW files with an added f projector. That projector was set by agreement with VASP, so a repeat in VASP isn't wholly independent. "}, "run_times": ["melt and quench of 2 cells with the learned potential PET-MAD, 64 runs (168 atoms): 1,987 to 5,715 s each on 4 vCPUs (AMD EPYC, Intel Xeon).", "r²SCAN relaxation in our DFT code, 127 runs (168 atoms): 121 to 622 s each on 16 vCPUs (AMD EPYC, Intel Xeon).", "HSE06 single point in our DFT code, 4 runs (168 atoms): 424 to 1,151 s each on 16 vCPUs (AMD EPYC, Intel Xeon)."]}